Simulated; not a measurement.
{"formula": "C14H11N3O5", "space_group": "P-1", "property": "relaxed structure and formation energy", "method": {"name": "r²SCAN+rVV10", "program": "dft", "known_error": "On molecular and organic crystals with hydrogen in our tests, none with a Hubbard U, it put 14 formation energies 0.1 eV per atom below their measured enthalpies, and made volumes 5% too small, on average. Its competing phases and elements may have used any of our builds. Put on one zero, their energies agreed within 0.13 meV per atom in nine of ten, but about one magnetic run in fifty ended in another state."}, "notes": ["The hull is built from a list of measured and predicted phases of these elements, in the same method. Most of those were relaxed by a learned potential and then loosely by DFT, which in a few left the potential's cell as it was.", "The formation energy leaves out zero-point energy, which matters with so much hydrogen.", "The cohesive energy is relative to free atoms, and not to free molecules.", "An organic compound can lie far above the hull and still keep, since its bonds change only over high barriers.", "The groups are judged by their atoms' distances, and leave out bonds to metals.", "A label such as C1 counts that element's sites, in the structure's order.", "The formation energy is relative to graphite, H₂ molecules, O₂ molecules and N₂ molecules.", "Our list of phases has no other structure of this formula, so none was compared.", "In a crystal of molecules, the gap in r²SCAN+rVV10 was typically 35 to 45% narrower than by G₀W₀ in our tests."], "caution": "Some of these results are doubtful; see the notes after them.", "structure": {"cell": {"a": 7.417, "b": 7.943, "c": 12.181, "alpha": 74.32, "beta": 73.86, "gamma": 87.91}, "sites": [["C", "2i", 0.0318, 0.1572, 0.2377], ["C", "2i", 0.0292, 0.3301, 0.9199], ["C", "2i", 0.0692, 0.8296, 0.0818], ["C", "2i", 0.1251, 0.2201, 0.6021], ["C", "2i", 0.1281, 0.3057, 0.2332], ["C", "2i", 0.1387, 0.1783, 0.7187], ["C", "2i", 0.1282, 0.0277, 0.1895], ["C", "2i", 0.2848, 0.2678, 0.5077], ["C", "2i", 0.3125, 0.1887, 0.7406], ["C", "2i", 0.32, 0.3249, 0.1779], ["C", "2i", 0.3236, 0.0439, 0.142], ["C", "2i", 0.42, 0.1939, 0.1349], ["C", "2i", 0.4572, 0.2747, 0.5314], ["C", "2i", 0.4726, 0.2382, 0.6465], ["H", "2i", 0.0107, 0.785, 0.4141], ["H", "2i", 0.0778, 0.5965, 0.0333], ["H", "2i", 0.0544, 0.4066, 0.2697], ["H", "2i", 0.106, 0.4127, 0.8337], ["H", "2i", 0.1193, 0.8541, 0.7254], ["H", "2i", 0.1286, 0.289, 0.9725], ["H", "2i", 0.2772, 0.301, 0.417], ["H", "2i", 0.3223, 0.1534, 0.8308], ["H", "2i", 0.3984, 0.9399, 0.1095], ["H", "2i", 0.392, 0.7541, 0.3379], ["H", "2i", 0.4295, 0.7912, 0.9037], ["O", "2i", 0.1882, 0.9114, 0.9938], ["O", "2i", 0.2229, 0.6676, 0.5441], ["O", "2i", 0.3279, 0.6003, 0.205], ["O", "2i", 0.3851, 0.6609, 0.668], ["O", "2i", 0.4194, 0.4865, 0.9008], ["N", "2i", 0.0251, 0.8829, 0.1863], ["N", "2i", 0.4169, 0.4897, 0.16], ["N", "2i", 0.3725, 0.6813, 0.5667]], "relaxed_in": "r²SCAN+rVV10", "before_relaxation": {"source": "a measured one from the Crystallography Open Database", "space_group": "P-1", "cell": {"a": 7.454, "b": 8.07, "c": 12.078, "alpha": 81.45, "beta": 74.68, "gamma": 88.06}, "sites": [["C", "2i", 0.0311, 0.1892, 0.2424], ["C", "2i", 0.0321, 0.3092, 0.9213], ["C", "2i", 0.0767, 0.8431, 0.0809], ["C", "2i", 0.1024, 0.2137, 0.6174], ["C", "2i", 0.1181, 0.3371, 0.2432], ["C", "2i", 0.1247, 0.1395, 0.7231], ["C", "2i", 0.1318, 0.0612, 0.1889], ["C", "2i", 0.257, 0.2667, 0.5276], ["C", "2i", 0.3012, 0.1129, 0.7405], ["C", "2i", 0.3058, 0.3557, 0.1883], ["C", "2i", 0.3232, 0.0792, 0.1403], ["C", "2i", 0.4102, 0.2286, 0.1386], ["C", "2i", 0.4306, 0.2425, 0.5478], ["C", "2i", 0.4555, 0.1664, 0.6518], ["H", "2i", 0.0188, 0.7715, 0.394], ["H", "2i", 0.0486, 0.6159, 0.0305], ["H", "2i", 0.0506, 0.4242, 0.2807], ["H", "2i", 0.0786, 0.3679, 0.8422], ["H", "2i", 0.0982, 0.8253, 0.7215], ["H", "2i", 0.1373, 0.2749, 0.9538], ["H", "2i", 0.2438, 0.3183, 0.4542], ["H", "2i", 0.3154, 0.0582, 0.8129], ["H", "2i", 0.3936, 0.989, 0.1086], ["H", "2i", 0.4231, 0.8492, 0.3373], ["H", "2i", 0.4602, 0.7567, 0.8963], ["O", "2i", 0.1969, 0.9029, 0.996], ["O", "2i", 0.252, 0.7087, 0.5243], ["O", "2i", 0.3035, 0.6254, 0.2325], ["O", "2i", 0.4237, 0.632, 0.6394], ["O", "2i", 0.4443, 0.4596, 0.8798], ["N", "2i", 0.0359, 0.9134, 0.1832], ["N", "2i", 0.3953, 0.5182, 0.1802], ["N", "2i", 0.4042, 0.6958, 0.5452]]}}, "values": {"formation_energy_eV_per_atom": -0.116, "energy_above_hull_meV_per_atom": 419, "cohesive_energy_eV_per_atom": 5.03, "band_gap_eV": 2.09, "gap_is_direct": false, "least_direct_gap_eV": 2.15, "density_g_per_cm3": 1.51, "volume_Å3_per_atom": 10.05, "magnetic_order": "none", "covalent_groups_of_non_metals_per_formula_unit": {"C14H11N3O5": 1}, "dimensions_of_bonding": 0, "is_polar": false, "nearest_neighbours_Å": {"C–H": 1.08, "C–O": 1.22, "O–N": 1.22, "C–C": 1.38, "C–N": 1.4}, "neighbours": {"C1, C4, C5, C8, C9, C11, C12 and C14": "1 H at 1.08 Å and 2 C at 1.38 to 1.40 Å (C–C–C 119 to 120°)", "C2": "3 H at 1.09 Å and 1 C at 1.49 Å", "C3": "1 O at 1.22 Å, 1 N at 1.40 Å and 1 C at 1.49 Å", "C6, C7, C10 and C13": "2 C at 1.39 to 1.40 Å and 1 N at 1.42 to 1.45 Å", "H1, H2, H3, H4, H5, H6, H7, H8, H9, H10 and H11": "1 C at 1.08 to 1.09 Å", "O1": "1 C at 1.22 Å", "O2, O3, O4 and O5": "1 N at 1.22 to 1.23 Å", "N1": "3 C (1 at 1.40 and 2 at 1.42 Å)", "N2 and N3": "2 O at 1.22 to 1.23 Å (123° apart) and 1 C at 1.45 Å"}, "lowest_mixture_of_other_formulas": [{"formula": "C", "share_of_atoms": 0.364}, {"formula": "NH4CH2O2N", "space_group": "Ibam", "share_of_atoms": 0.333, "formation_energy_eV_per_atom": -0.731, "structure_is_from": "the Materials Project"}, {"formula": "NH4HCO3", "space_group": "Pccn", "share_of_atoms": 0.303, "formation_energy_eV_per_atom": -0.965, "structure_is_from": "the Materials Project"}], "energy_above_that_mixture_meV_per_atom": 419}, "measured": ["Measured at 93 K: a = 7.454 Å, b = 8.070 Å, c = 12.078 Å, α = 81.45°, β = 74.68° and γ = 88.06° (Nanaura and Okuno, Acta Crystallographica E, 2013; COD 2237465). The relaxed volume is 4.3% smaller. In the measured cell, the relaxed fractional coordinates put the farthest atom 0.83 Å from its measured place."], "notes_on_the_results": {"notes": ["DFT reaches this structure both by itself and after a learned potential has taken the relaxation's first steps. No distortion of lower symmetry was looked for, except any that an order of spins or orbitals brings, so the crystal may be unstable against one.", "The crystal's relaxation moved far from the starting structure.", "The strongest bonds, judged by their lengths, form separate C₁₄H₁₁O₅N₃ groups, and the shortest contact between those is H–O at 2.16 Å. Between atoms other than H it is O–N at 2.86 Å.", "No moments survive from a start with parallel spins.", "The band gap is indirect, from the zone-boundary point k = (0.5, 0.5, 0.5) to a point near k = (0.2, 0.17, −0.04). The least direct gap lies at the zone-boundary point k = (0, 0, 0.5). Here k is in the reciprocal axes of the conventional cell."]}, "run_times": {"relaxation_and_ground_state": ["The learned potential PET-MAD, first guess at the structure, which DFT may not use (66 atoms): 59 s on 4 vCPUs (AMD EPYC).", "r²SCAN+rVV10 single point, 2 runs (66 atoms, 18 k-points, spin-polarised): 16 to 18 s each on 16 vCPUs (AMD EPYC).", "r²SCAN+rVV10 relaxation, 5 runs (66 atoms): from 6 s (12 k-points, 2 steps) to 40 s (18 k-points, 17 steps) on 16 vCPUs (AMD EPYC), summing to 1.7 min.", "r²SCAN+rVV10 single point with band energies, 3 runs (66 atoms, 18 k-points): from 11 s (bands at 15 k-points) to 33 s (bands at 82 k-points) on 16 vCPUs (AMD EPYC), summing to 61 s.", "Together these used 57 vCPU-minutes."]}}